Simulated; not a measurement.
{"formula": "SrHfSb2", "space_group": "R-3m", "property": "orbital make-up of the electronic states", "method": {"name": "r²SCAN+rVV10, with Löwdin's projections of the states", "program": "our DFT code", "known_error": "In our tests on 61 crystals, our DFT code and VASP agreed within 0.05 eV on a centre and 1 point on a share nine times in ten, but another choice of orbitals often changes a share by 10 to 60% of itself, and typically moves a centre by 0.1 eV, or by 0.3 for an early metal's d and 0.7 for a metal's p."}, "notes": ["Our DFT code projects the states on free atoms' orbitals, made orthogonal by Löwdin's method, and our own script averages over energy, so counts and shares are approximate.", "A shell's centre is the mean energy of the middle 80% of its filled states, over all its element's atoms, and its marks are the means around their 10% and 90% points. Its count includes its share of the bonds, so a formally empty shell has one too.", "Energies are from the Fermi level, and states are counted down to −17 eV. A shell may have gaps between its marks, so its centre is a mean and needn't be a level. Weight in a distant band can pull a mark far out, and the centre too.", "Densities of states are of both spins, and are converged to about 5%, except beside narrow peaks and in dips. Those at the Fermi level are averaged over about 0.1 eV, so beside a steep edge they take in its tail.", "The rest of the states lies in shells that aren't named, such as most elements' outer s, or in no orbital, as between the atoms. Most metals' empty p shells aren't projected on, so their neighbours' counts and shares take in part of that weight.", "The empty d shell of Sr is projected on for the shares, and not for the counts.", "The d shell of Sr is wide enough to take in part of the neighbours' states, so its weight at the Fermi level can be too high.", "These states are calculated without spin–orbit coupling, which would split Hf 5d and Sb 5p."], "values": {"filled_shells": {"Hf 5d": {"electrons_per_atom": 2.8, "centre_eV": null, "lower_mark_eV": null, "upper_mark_eV": -1.2}, "Sb 5s": {"electrons_per_atom": 1.6, "centre_eV": -9.27, "lower_mark_eV": -10.1, "upper_mark_eV": -7.5}, "Sb 5p": {"electrons_per_atom": 4.2, "centre_eV": -2.42, "lower_mark_eV": -4.0, "upper_mark_eV": -1.0}}, "states_at_the_fermi_level_per_eV_per_atom": 0.17, "mean_states_per_eV_per_atom_in_ranges_from_the_fermi_level": {"−1.5 to 0 eV": 0.41, "−0.3 to 0 eV": 0.15, "0 to 0.3 eV": 0.19, "0 to 1.5 eV": 0.39}, "shares_at_the_fermi_level_percent": {"Hf 5d": 40, "Sb 5p": 36, "Sr 4d": 20, "the rest": 4}, "states_at_the_fermi_level_per_eV_per_atom_of_its_element": {"Sr 4d": 0.13, "Hf 5d": 0.28, "Sb 5s": 0.002, "Sb 5p": 0.12}}, "structure": {"cell": {"a": 4.268, "c": 22.553}, "sites": [["Sr", "3a", 0, 0, 0], ["Hf", "3b", 0, 0, 0.5], ["Sb", "6c", 0, 0, 0.2375]], "relaxed_in": "r²SCAN+rVV10", "starting_structure": "a calculated one from the Alexandria database"}, "ground_state": {"method": "r²SCAN+rVV10", "program": "our DFT code", "energy_above_hull_meV_per_atom": 0, "magnetic_order": "none"}, "notes_on_the_results": {"notes": ["Part of Hf 5d lies far down, among the s bands, which pull its lower mark down to −7.5 eV, and can pull its centre too, which comes out at −2.73 eV, so neither is given as a value.", "Within 1.5 eV of the Fermi level the density of states, per eV and atom and averaged over about 0.1 eV, is highest (0.80) at −1.30 eV. It stays above half of that from −2.98 to −0.88 eV, which reaches beyond those 1.5 eV. Within 1.5 eV of the Fermi level it is lowest (0.15) at −0.25 eV."]}, "run_times": {"this_property": ["Our DFT code, r²SCAN+rVV10 single point with density of states, 2 runs (4 atoms, 10×10×10 k-mesh, 18×18×18 k-mesh for the density of states): 20 s each on 16 vCPUs (AMD EPYC).", "Of these, the runs added for the analysis of the shells (methods run: r²SCAN+rVV10) used 5.3 vCPU-minutes.", "Of these, the runs added for the analysis of the Fermi level (methods run: r²SCAN+rVV10) used 5.3 vCPU-minutes.", "A calculation may also rest on runs that weren't added for it."]}}